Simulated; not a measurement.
{"material": "amorphous InGaZnO₄", "defect": "Tl in place of In", "method": "These results are calculated by density functional theory, in the hybrid HSE06 unless a key names another functional. The film is modelled by 6 periodic cells, with no surface, which were chosen from 8 for a low energy and a wide gap. First the learned potential PET-MAD-S 1.6 quenched them from the melt at about 60 K/ps, with springs to keep hot anions from pairing. r²SCAN then aged each by keeping whichever of over 100 local disturbances lowered it, and r²SCAN+rVV10 relaxed it to zero stress. Plain r²SCAN then relaxed its atoms once more. Each site is a random In atom of a cell. The film only relaxes about the defect, and isn't melted or annealed with it, so an impurity that was there during growth may be bonded otherwise. Our plane-wave PAW DFT code relaxed each charge at fixed volume and spin, first in r²SCAN (500 eV) from distorted starts and from the neighbouring charges' structures, and then in HSE06 (450 eV) from the best of those, at the k-point (¼, ¼, ¼), with Γ too for the band edges. Spin–orbit coupling and zero-point motion are left out. Charged cells have Kumagai and Oba's correction, and vertical levels that of Gake et al., both in our own code, with the film's dielectric constants from perturbation theory in r²SCAN, at Γ in one to three of its cells.", "known_error": "In our tests, mostly on vacancies, H and main-group guests in oxides and nitrides, a site's thermodynamic level in HSE06 moved by 0.05 eV in VASP at the same structures (root mean square), by 0.2 in a cell four times as large, and by 0.2 with 60% more starts, which moved a mean of six sites by 0.1. Most hardly moved, and a few by 1 eV or more. Those starts moved HSE06's vertical levels by 0.4 eV, and formation energies in both HSE06 and r²SCAN by 0.2, apart from two sites in Si₃N₄. Where we compared them, HSE06's gaps of such cells lay from about 1.5 eV under measured ones (SiO₂ and AlN) to about 1 over (Nb₂O₅), so whether a level near an edge is in a real film's gap isn't settled.", "check_against_measurements": "In HSE06, eleven vertical levels in amorphous oxides were 0.9 eV from measured absorption, photoemission and detrapping energies (root mean square), which misses our bar of 0.6, though an absorption also has the attraction that these leave out. The error in a change was 1.2 eV, against 2.1 for predicting none. HSE06's thermodynamic levels in two silicate glasses failed against redox potentials in melts: under 80% of pairs were in order, and changes were worse than predicting none. A melt compensates each charge and these cells don't, and the errors follow the defect's charge, by about 1 eV for each unit.", "definitions": "A level is the Fermi level at which two relaxed charges are equal in energy, whatever barrier lies between them. A vertical level keeps the atoms of its first charge, and has no attraction between electron and hole. Each method's edges are its own highest filled and lowest empty levels of the same cell with nothing added. They can be tail states, and they and the film's own traps can lie on the miscoordinated atoms that a fast quench leaves. U is the level at which a charge gains an electron less that at which it loses one. It is given only at sites where every carrier is on or beside the defect, and the spin on the Tl changes in both steps with no bond between anions made or broken, so its mean needn't be the difference of the mean levels. A carrier counts as spread if under about half of it lies in a sphere of 15 atoms' volume. So small a cell can't hold a shallow, hydrogen-like state. A state with no unpaired electron is spin-restricted. Each method has its own state of each charge, which is the lowest that it found, except that one with a spread carrier has to be 0.7 eV lower to count, and one with a carrier trapped elsewhere 0.5 eV. Charges that weren't tried can be lower, as the film itself can trap further carriers. A bond is any contact within 0.45 Å of the covalent radii's sum that no third atom bridges at over 80°. Formation energies have the Fermi level at the method's own valence edge, and exchange atoms with hcp Tl and tetragonal In. They leave out what the glass itself gained, where undoing the defect shows a gain. If the Tl held all the change, its formal valence would be the charge plus 3. An atom's spin or share is that in its Voronoi cell.", "charges_tried": ["+1", "0", "−1", "−2"], "site": "1 of 6", "place_angstrom": [2.75, 7.51, -0.29], "bonds_of_the_In_that_was_there_in_r2scan": "O at 2.14, O at 2.16, O at 2.17, O at 2.17, O at 2.19, O at 2.26 Å", "the_host_cells_atoms_by_number_of_bonds_in_r2scan": {"Ga": {"4": 6, "5": 8, "6": 1}, "In": {"5": 6, "6": 9}, "O": {"2": 1, "3": 20, "4": 38, "5": 1}, "Zn": {"4": 11, "5": 3, "6": 1}}, "structure_before_relaxing_made_from_the_r2scan_host": {"lattice_angstrom": [[10.942, -0.154, -0.306], [-0.154, 10.827, 0.158], [-0.302, 0.157, 10.75]], "positions_angstrom": {"Ga1": [3.92, 10.62, 8.98], "Ga2": [4.67, 2.75, 1.48], "Ga3": [8.18, 0.43, 5.32], "Ga4": [5.01, 9.77, 6.33], "Ga5": [0.41, 10.18, 9.8], "Ga6": [4.98, 7.7, 8.51], "Ga7": [7.88, 6.59, 10.1], "Ga8": [2.89, 10.76, 1.01], "Ga9": [5.82, 5.01, 3.67], "Ga10": [0.45, 5.38, 10.34], "Ga11": [8.26, 3.6, 6.56], "Ga12": [8.92, 6.56, 2.73], "Ga13": [6.26, 7.88, 3.9], "Ga14": [7.44, 6.81, 6.64], "Ga15": [8.37, 9.06, 1.46], "In16": [-0.2, 1.94, 5.29], "In17": [5.55, 2.37, 5.08], "In18": [5.66, 10.84, 2.97], "In19": [5.35, 5.43, 0.11], "In20": [1.69, 7.91, 7.05], "In21": [1.86, 0.28, 6.72], "In22": [2.35, 1.67, 3.27], "In23": [3.07, 6.03, 2.58], "In24": [0.12, 4.09, 2.6], "In25": [2.45, 4.02, 5.53], "In26": [0.57, 8.9, 2.4], "In27": [7.82, 9.44, 8.82], "In28": [8.68, 3.73, 10.2], "In29": [10.15, 1.23, 0.97], "O30": [9.84, 9.07, 9.24], "O31": [10.08, 5.34, 3.38], "O32": [4.79, 6.64, 4.02], "O33": [7.09, 9.92, 10.76], "O34": [3.82, 6.34, 9.24], "O35": [3.52, 3.52, 7.54], "O36": [9.29, 3.31, 8.1], "O37": [1.39, 9.42, 11.23], "O38": [9.79, 8.13, 3.26], "O39": [4.58, 4.26, 5.17], "O40": [9.6, 5.67, 9.81], "O41": [1.33, 4.12, 9.21], "O42": [6.87, 3.57, 4.03], "O43": [8.33, 0.29, 7.45], "O44": [0.33, 1.56, 7.42], "O45": [2.93, 1.9, 1.26], "O46": [1.66, 6.07, 0.93], "O47": [4.3, 7.04, 1.15], "O48": [4.81, 9.42, 4.46], "O49": [6.53, 3.07, 7.01], "O50": [3.78, 11.0, 7.17], "O51": [2.11, 4.25, 3.4], "O52": [8.77, 2.26, 5.42], "O53": [2.21, -0.34, 2.62], "O54": [9.93, 10.03, 1.48], "O55": [2.04, 1.89, 5.3], "O56": [8.43, 5.36, 6.09], "O57": [6.29, 0.52, 5.81], "O58": [7.02, 4.96, 10.36], "O59": [2.82, 0.84, 9.75], "O60": [5.72, 6.28, 7.21], "O61": [6.14, 7.41, 10.08], "O62": [4.22, 3.69, 10.53], "O63": [6.76, 8.94, 2.45], "O64": [2.45, 5.96, 6.43], "O65": [1.06, 6.87, 9.0], "O66": [7.18, 8.17, 5.47], "O67": [4.83, 4.52, 2.15], "O68": [5.95, 9.24, 7.88], "O69": [6.26, 1.79, 1.43], "O70": [7.18, 6.3, 3.23], "O71": [4.48, 1.68, 3.42], "O72": [1.47, 9.47, 5.53], "O73": [0.13, 1.08, 10.25], "O74": [8.47, 7.42, 11.72], "O75": [7.66, 0.65, 3.5], "O76": [-0.36, 7.47, 6.56], "O77": [9.75, 10.63, 5.23], "O78": [3.97, 8.96, 9.68], "O79": [1.44, 9.65, 8.36], "O80": [11.18, 1.84, 2.84], "O81": [5.44, 1.08, 9.13], "O82": [4.58, 10.18, 1.33], "O83": [0.31, 4.06, 5.92], "O84": [2.0, 7.68, 3.3], "O85": [8.15, 7.33, 8.29], "O86": [9.11, 3.06, 1.6], "O87": [3.84, 8.24, 6.88], "O88": [8.72, 1.49, -0.64], "O89": [0.32, 3.55, 0.58], "Zn90": [0.23, 3.51, 7.78], "Zn91": [1.79, 2.4, -0.31], "Zn92": [9.68, 1.3, 8.42], "Zn93": [5.19, 4.44, 7.19], "Zn94": [7.72, 2.47, 2.73], "Zn95": [6.65, 0.99, 10.67], "Zn96": [2.66, 5.19, 8.29], "Zn97": [6.65, 1.21, 7.69], "Zn98": [10.31, 8.85, 5.02], "Zn99": [5.57, 8.6, 0.63], "Zn100": [10.29, 5.62, 5.32], "Zn101": [4.0, 2.49, 9.1], "Zn102": [2.89, 9.17, 4.14], "Zn103": [4.2, 6.64, 5.83], "Zn104": [10.15, 7.34, 8.29], "Tl105": [2.75, 7.51, -0.29]}}, "gap_in_hse06_ev": 2.77, "gap_in_r2scan_ev": 1.57, "levels": [{"charges": "+1/0", "above_valence_edge_in_hse06_ev": 0.21, "below_conduction_edge_in_hse06_ev": 2.56, "above_valence_edge_in_r2scan_ev": -0.09, "notes_on_hse06": ["Here the spin changes on the atoms beside the Tl, and hardly on the Tl itself."]}, {"charges": "0/−1", "above_valence_edge_in_hse06_ev": 3.35, "below_conduction_edge_in_hse06_ev": -0.58, "above_valence_edge_in_r2scan_ev": 2.29, "notes_on_hse06": ["Here it lies above the conduction edge, so charge −1 is at best metastable."]}, {"charges": "−1/−2", "above_valence_edge_in_hse06_ev": 2.95, "below_conduction_edge_in_hse06_ev": -0.18, "above_valence_edge_in_r2scan_ev": 2.07, "notes_on_hse06": ["Here it lies above the conduction edge, so charge −2 is at best metastable."]}, {"charges": "0/−2", "above_valence_edge_in_hse06_ev": 3.15, "below_conduction_edge_in_hse06_ev": -0.38, "above_valence_edge_in_r2scan_ev": 2.18, "notes_on_hse06": ["Here it lies above the conduction edge, so charge −2 is at best metastable."]}], "vertical_levels": [{"from_charge": "+1", "to_charge": "0", "above_valence_edge_in_hse06_ev": 1.49, "below_conduction_edge_in_hse06_ev": 1.28}, {"from_charge": "−1", "to_charge": "0", "above_valence_edge_in_hse06_ev": 2.23, "below_conduction_edge_in_hse06_ev": 0.54}, {"from_charge": "−1", "to_charge": "−2", "above_valence_edge_in_hse06_ev": 3.68, "below_conduction_edge_in_hse06_ev": -0.91, "notes_on_hse06": ["Here it lies within the conduction band."]}, {"from_charge": "−2", "to_charge": "−1", "above_valence_edge_in_hse06_ev": 1.89, "below_conduction_edge_in_hse06_ev": 0.88}], "u_by_charge_in_hse06_ev": {"−1": -0.39}, "states_in_hse06": [{"charge": "+1", "unpaired_electrons": 1, "carriers": "on or beside the defect", "lowest_of_the_charges_tried_at_fermi_levels": "below 0.21 eV", "formation_energy_in_r2scan_ev": 2.82, "correction_included_in_hse06_ev": 0.18, "bonds_of_the_added_Tl": "O at 2.16, O at 2.17, O at 2.18, O at 2.22, O at 2.33 Å", "atoms_with_most_spin": [{"atom": "O47", "spin": 0.86, "from_the_added_atom_angstrom": 2.6, "bonds": "Zn at 2.16, In at 2.26, In at 2.26 Å"}], "other_minima": [{"uncorrected_energy_over_this_in_hse06_ev": -0.33, "unpaired_electrons": 1, "carriers": "some trapped elsewhere in the film"}], "unpaired_electrons_tried_in_either_method": [1], "starts": {"HSE06": 3, "r²SCAN": 16}, "largest_force_ev_per_angstrom": 0.038, "relaxed_positions_of_atoms_that_moved_over_0.15_angstrom": {"In20": [1.63, 7.94, 6.88], "In26": [0.57, 8.98, 2.54], "O38": [9.67, 8.14, 3.17], "O46": [1.85, 6.08, 0.79], "O47": [4.47, 7.05, 1.24], "O65": [1.02, 6.79, 8.86], "O66": [7.49, 8.09, 5.36], "O72": [1.65, 9.52, 5.5], "Zn98": [9.57, 8.68, 5.05], "Zn99": [5.7, 8.69, 0.57], "Tl105": [2.64, 7.66, -0.48]}}, {"charge": "0", "unpaired_electrons": 0, "lowest_of_the_charges_tried_at_fermi_levels": "above 0.21 eV", "formation_energy_in_r2scan_ev": 2.73, "bonds_of_the_added_Tl": "O at 2.22, O at 2.22, O at 2.23, O at 2.25, O at 2.26, O at 2.38 Å", "unpaired_electrons_tried_in_either_method": [0], "starts": {"HSE06": 2, "r²SCAN": 7}, "largest_force_ev_per_angstrom": 0.014, "relaxed_positions_of_atoms_that_moved_over_0.15_angstrom": {"In26": [0.57, 8.98, 2.53], "O66": [7.53, 8.1, 5.35], "O68": [6.04, 9.15, 7.76], "O72": [1.64, 9.54, 5.5], "Zn98": [9.6, 8.69, 5.06]}}, {"charge": "−1", "unpaired_electrons": 1, "carriers": "on or beside the defect", "formation_energy_in_r2scan_ev": 5.02, "correction_included_in_hse06_ev": 0.07, "bonds_of_the_added_Tl": "O at 2.28, O at 2.31, O at 2.34, O at 2.35 Å", "atoms_with_most_spin": [{"atom": "Tl105", "spin": 0.31}, {"atom": "O65", "spin": 0.14, "from_the_added_atom_angstrom": 2.3, "bonds": "Zn at 1.96, Ga at 2.03, Zn at 2.22, Tl at 2.34, In at 2.49 Å"}, {"atom": "O47", "spin": 0.12, "from_the_added_atom_angstrom": 2.3, "bonds": "Zn at 2.13, In at 2.13, In at 2.13, Tl at 2.28 Å"}], "unpaired_electrons_tried_in_either_method": [1], "starts": {"HSE06": 1, "r²SCAN": 12}, "largest_force_ev_per_angstrom": 0.018, "relaxed_positions_of_atoms_that_moved_over_0.15_angstrom": {"In24": [0.24, 4.19, 2.47], "In26": [0.58, 9.04, 2.56], "O34": [3.96, 6.26, 9.1], "O37": [1.28, 9.62, 11.35], "O46": [1.4, 5.67, 1.2], "O65": [0.97, 6.66, 8.93], "O66": [7.56, 8.11, 5.34], "O68": [6.06, 9.13, 7.72], "O72": [1.62, 9.51, 5.5], "O89": [0.24, 3.33, 0.52], "Zn98": [9.63, 8.71, 5.06]}}, {"charge": "−2", "unpaired_electrons": 0, "carriers": "on or beside the defect", "formation_energy_in_r2scan_ev": 7.1, "correction_included_in_hse06_ev": 0.37, "bonds_of_the_added_Tl": "O at 2.43, O at 2.47, O at 2.47 Å", "other_minima": [{"uncorrected_energy_over_this_in_hse06_ev": 1.05, "unpaired_electrons": 2, "carriers": "some away from the defect"}], "unpaired_electrons_tried_in_either_method": [0, 2], "starts": {"HSE06": 2, "r²SCAN": 17}, "largest_force_ev_per_angstrom": 0.028, "relaxed_positions_of_atoms_that_moved_over_0.15_angstrom": {"In20": [1.65, 7.94, 6.9], "In24": [0.25, 4.16, 2.46], "In26": [0.6, 9.07, 2.56], "O34": [4.13, 6.09, 8.94], "O37": [1.21, 9.74, 11.4], "O40": [9.58, 5.57, 9.98], "O41": [1.4, 4.0, 9.27], "O46": [1.41, 5.54, 1.21], "O47": [4.48, 6.9, 1.17], "O53": [2.29, -0.28, 2.78], "O54": [9.88, 10.14, 1.6], "O60": [5.83, 6.35, 6.98], "O65": [0.84, 6.45, 8.71], "O66": [7.6, 8.13, 5.29], "O68": [6.1, 9.11, 7.66], "O72": [1.64, 9.5, 5.49], "O73": [0.02, 1.03, 10.11], "O78": [4.18, 9.0, 9.61], "O84": [2.11, 7.72, 3.16], "O89": [0.2, 3.26, 0.52], "Zn93": [5.17, 4.57, 7.31], "Zn96": [2.54, 5.29, 8.26], "Zn98": [9.64, 8.74, 5.02], "Tl105": [2.6, 7.58, -0.28]}}]}